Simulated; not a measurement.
{"formula": "Rb2Mg3S4", "space_group": "Ibam", "property": "refractive index and optical absorption", "method": {"name": "r²SCAN+rVV10 by independent particles, moved to HSE06's gap, without excitons, local fields, phonons or spin–orbit coupling", "program": "dft", "known_error": "In our tests on 54 crystals with direct gaps over 1.2 eV, it missed the refractive index measured below the gap by 3% on average, while Abbe numbers were about a quarter too high, and absorption near the edge was often only half the measured."}, "notes": ["The remaining notes are on the crystal's structure and ground state.", "The gap in r²SCAN+rVV10 is typically 20 to 30% too narrow, by our tests."], "structure": {"cell": {"a": 5.999, "b": 11.263, "c": 13.771}, "sites": [["Rb", "8j", 0.2365, 0.381, 0], ["Mg", "4a", 0, 0, 0.25], ["Mg", "8g", 0, 0.2768, 0.25], ["S", "16k", 0.2172, 0.1347, 0.1481]], "relaxed_in": "r²SCAN+rVV10", "starting_structure": "a guess, made by putting other elements into another crystal's structure, and relaxing or resizing it with learned potentials"}, "values": {"refractive_index_at_long_wavelengths": 1.92, "electronic_permittivity": 3.68, "refractive_index_at_589_nm": 1.97, "refractive_index_at_589_nm_by_polarisation": {"along a": 1.98, "along b": 1.97, "along c": 1.97}, "birefringence_at_long_wavelengths": 0.006, "birefringence_at_589_nm": 0.006, "abbe_number": 24, "onset_of_direct_absorption_at_1_per_μm_eV": 4.48, "onset_above_band_gap_eV": 0.18, "onset_of_direct_absorption_at_10_per_μm_eV": 5.21, "direct_absorption_at_589_nm_per_μm": 0, "efficiency_of_an_ideal_solar_cell_0.5_μm_thick_by_direct_absorption_percent": 0.0}, "ground_state": {"method": "r²SCAN+rVV10", "program": "dft", "energy_above_hull_meV_per_atom": 0, "magnetic_order": "none"}, "notes_on_the_results": {"notes": ["Every transition is moved up by 0.45 eV, which makes the least direct gap 4.42 eV, as in HSE06. The band gap in HSE06 is 4.31 eV, and without phonons nothing is absorbed between the two.", "The transition across r²SCAN+rVV10's least direct gap, at Γ, is allowed: its Kane energy 2|p|²/m is 2.47 eV, as a mean over polarisations (0.00 along a, 0.00 along b and 7.4 along c). Another strong transition lies only 0.08 eV higher, and isn't counted.", "Some polarisation reaches 1 per μm at 4.43 eV, and at 4.52 eV all of them do, a spread of 0.09 eV. By axis, it is first reached at 4.52 eV along a, 4.49 eV along b and 4.43 eV along c.", "Up to 11 eV, the mean ε₂, smoothed by 0.1 eV, has peaks of 7.2 at 6.8 eV and 6.3 at 8.7 eV.", "The onsets share the error of HSE06's gap. In our tests on crystals other than halides to which it gave 4 to 6 eV, HSE06 missed 14 measured band gaps by 0.4 eV on average, nearly always too narrow, and 28 edges of absorption by as much, either way."]}, "run_times": {"this_property": ["HSE06 single point with band energies (18 atoms, 16 k-points, bands at 5 k-points): 22 s on 16 vCPUs (AMD EPYC).", "r²SCAN+rVV10 single point with independent-particle optics (18 atoms, 45 k-points, 156 bands, k·p interpolation between the k-points): 95 s on 4 vCPUs (AMD EPYC).", "r²SCAN+rVV10 single point with independent-particle optics (18 atoms, 45 k-points, 1 k-point for the optics, 42 empty bands): 40 s on 4 vCPUs (AMD EPYC).", "Together these used 15 vCPU-minutes."]}}